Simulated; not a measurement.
{"formula": "Cs2LaInBr6", "space_group": "P2_1/c", "property": "refractive index and optical absorption", "method": {"name": "r²SCAN+rVV10 by independent particles, moved to HSE06's gap, without excitons, local fields, phonons or spin–orbit coupling", "program": "dft", "known_error": "In our tests on 54 crystals with direct gaps over 1.2 eV, it missed the refractive index measured below the gap by 3% on average, while Abbe numbers were about a quarter too high, and absorption near the edge was often only half the measured."}, "notes": ["r²SCAN+rVV10 misplaces the f levels of La, so the transitions from or to them are unreliable.", "The onsets share the error of HSE06's gap. In our tests on 31 oxides and halides of Zn, Cd, Ga, In, Ge, Sn or Sb, HSE06's gap was nearly always narrower than the measured one, by 0.55 eV on average.", "Coordinates of k are in the reciprocal axes of the conventional cell.", "The remaining notes are on the crystal's structure and ground state.", "The gap of a halide in r²SCAN+rVV10 is typically 25 to 35% too narrow, by our tests."], "caution": "Some of these results are doubtful; see the notes after them.", "structure": {"cell": {"a": 7.75, "b": 8.824, "c": 13.986, "beta": 121.93}, "sites": [["Cs", "4e", 0.2878, 0.0871, 0.746], ["La", "2a", 0, 0, 0], ["In", "2d", 0.5, 0, 0.5], ["Br", "4e", 0.1516, 0.0196, 0.2409], ["Br", "4e", 0.2092, 0.7072, 0.0434], ["Br", "4e", 0.3584, 0.1714, 0.0407]], "relaxed_in": "r²SCAN+rVV10", "starting_structure": "a calculated one from the Alexandria database"}, "values": {"refractive_index_at_long_wavelengths": 1.86, "electronic_permittivity": 3.45, "refractive_index_at_589_nm": 1.92, "refractive_index_at_589_nm_by_polarisation": {"at 7° from a": 1.9, "nearly perpendicular to the ab plane": 1.93, "along b": 1.93}, "birefringence_at_long_wavelengths": 0.028, "birefringence_at_589_nm": 0.032, "abbe_number": 17, "onset_of_direct_absorption_at_1_per_μm_eV": 3.82, "onset_above_band_gap_eV": 0.12, "onset_of_direct_absorption_at_10_per_μm_eV": 3.91, "direct_absorption_at_589_nm_per_μm": 0, "efficiency_of_an_ideal_solar_cell_0.5_μm_thick_by_direct_absorption_percent": 0.2}, "ground_state": {"method": "r²SCAN+rVV10", "program": "dft", "energy_above_hull_meV_per_atom": 47, "magnetic_order": "none"}, "notes_on_the_results": {"notes": ["Every transition is moved up by 0.57 eV, which makes the least direct gap 3.74 eV, as in HSE06. The band gap in HSE06 is 3.70 eV, and without phonons nothing is absorbed between the two.", "The transition across r²SCAN+rVV10's least direct gap, at the zone-boundary point k = (0, 0.5, 0.5), is forbidden or nearly so: its Kane energy 2|p|²/m is under 0.01 eV. The first transition at that point whose mean Kane energy is 1 eV or more lies 0.14 eV higher.", "The polarisations' onsets lie close together: their spread, from where one reaches 1 per μm to where all do, is 0.04 eV.", "Up to 11 eV, the mean ε₂, smoothed by 0.1 eV, has peaks of 2.1 at 4.1 eV, 4.4 at 6.3 eV and 3.5 at 9.0 eV.", "Spin–orbit coupling, which is left out, narrows the least direct gap by 0.05 eV, and may move the onsets by as much."]}, "run_times": {"this_property": ["HSE06 single point with band energies (20 atoms, 8 k-points, bands at 4 k-points): 39 s on 32 vCPUs (Intel Xeon).", "r²SCAN+rVV10 single point with independent-particle optics (20 atoms, 24 k-points, 12-point k-mesh for the optics, 243 bands, k·p interpolation between the k-points): 28 s on 16 vCPUs (AMD EPYC).", "r²SCAN+rVV10 single point with independent-particle optics (20 atoms, 24 k-points, 1 k-point for the optics, 76 empty bands): 18 s on 16 vCPUs (AMD EPYC).", "Together these used 33 vCPU-minutes."]}}